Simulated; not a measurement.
{"formula": "In2TiO3", "space_group": "Pnma", "property": "band gap", "method": {"name": "HSE06, without phonons or spin–orbit coupling, but for the values that name the coupling", "program": "dft", "known_error": "In our tests on 31 oxides and halides of Zn, Cd, Ga, In, Ge, Sn or Sb, HSE06's gap was nearly always narrower than the measured one, by 0.55 eV on average."}, "notes": ["HSE06's band edges were sought on its k-mesh, at points where the ground state's bands lie at or near their edges, and where its own levels pointed to a narrower gap. So a place that symmetry doesn't fix is usually taken from those bands, and is only rough.", "Coordinates of k are in the reciprocal axes of the conventional cell."], "caution": "The crystal's structure or ground state is in some doubt; see the notes after the results.", "values": {"band_gap_eV": 1.61, "gap_type": "indirect", "valence_top_at": "near k = (0.04, 0.31, 0.25)", "conduction_bottom_at": "near k = (0, 0.41, 0)", "least_direct_gap_eV": 1.68, "least_direct_gap_at": "near k = (0, 0.39, 0)", "band_gap_with_spin_orbit_eV": 1.6}, "structure": {"cell": {"a": 12.194, "b": 3.67, "c": 9.59}, "sites": [["In", "4c", 0.1005, 0.25, 0.1274], ["In", "4c", 0.1526, 0.25, 0.7513], ["Ti", "4c", 0.4021, 0.25, 0.9507], ["O", "4c", 0.0489, 0.25, 0.4404], ["O", "4c", 0.3011, 0.25, 0.0852], ["O", "4c", 0.334, 0.25, 0.778]], "relaxed_in": "r²SCAN+U (U = 1.4 eV on Ti)", "starting_structure": "a guess, made by putting other elements into another crystal's structure, and relaxing or resizing it with learned potentials"}, "ground_state": {"method": "r²SCAN+U", "program": "dft", "energy_above_hull_meV_per_atom": 119, "band_gap_eV": 1.3, "magnetic_order": "none"}, "notes_on_the_results": {"notes": ["At their nearest, the two edges' k-points lie 0.23 Å⁻¹ apart.", "The gap with spin–orbit coupling is HSE06's, less the 0.01 eV that the coupling takes from the gap in r²SCAN on this structure.", "The remaining notes are on the crystal's structure and ground state.", "The crystal's relaxation moved far from the starting structure."]}, "run_times": {"this_property": ["HSE06 single point with band energies (24 atoms, 48 k-points, bands at 6 k-points): 40 s on 32 vCPUs (AMD EPYC).", "r²SCAN single point, 2 runs (24 atoms): 11 s (20 k-points) and 25 s (80 k-points) on 4 vCPUs (AMD EPYC).", "r²SCAN single point with band energies, 2 runs (24 atoms, 20 k-points): 9 s (bands at 27 k-points) and 15 s (bands at 68 k-points) on 16 vCPUs (AMD EPYC).", "r²SCAN single point with band energies (24 atoms, 20 k-points, bands at 15 k-points): 20 s on 4 vCPUs (AMD EPYC).", "r²SCAN+SOC single point with band energies (24 atoms, 20 k-points, with a search for the band edges over many further k-points): 24 s on 16 vCPUs (AMD EPYC).", "Together these used 38 vCPU-minutes.", "Of these, the runs added for a hybrid functional (methods run: HSE06) used 21 vCPU-minutes.", "Of these, the runs added for a study of the band edges with spin–orbit coupling (methods run: r²SCAN, r²SCAN+SOC) used 17 vCPU-minutes.", "A calculation may also rest on runs that weren't added for it."]}}